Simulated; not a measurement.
{"formula": "H3B3O6", "space_group": "Pnma", "property": "lattice thermal conductivity", "of": {"temperature_K": 300}, "method": {"name": "the phonons' Boltzmann equation by relaxation times, with three-phonon and isotope scattering, and wave-like tunnelling between branches, on forces from r²SCAN+rVV10", "program": "The DFT code and phono3py 4.13, with our own scripts for the force constants", "known_error": "In our tests near 300 K, some in PBEsol, crystals that were too anharmonic for this method or had imaginary modes came out at 0.3 to 4 times the measured value."}, "notes": ["Hydrogen's zero-point motion is large, and its effect on the force constants is left out. An element's sites are numbered in the order in which the structure lists them.", "Wavevectors q are in the reciprocal axes of the conventional cell.", "The remaining notes are on the crystal's structure and ground state.", "A real form can lie above another if it is made at high pressure or temperature. DFT can also misrank two forms, as r²SCAN puts rutile above anatase, and hcp Co above bcc.", "In a crystal of molecules, the gap in r²SCAN+rVV10 was typically 35 to 45% narrower than by G₀W₀ in our tests."], "caution": "Some of these results are doubtful; see the notes after them.", "values": {"conductivity_W_per_m_K": null}, "structure": {"cell": {"a": 9.691, "b": 5.829, "c": 7.912}, "sites": [["H", "4c", 0.0403, 0.25, 0.2003], ["H", "4c", 0.2049, 0.25, -0.0155], ["H", "4c", 0.4675, 0.25, 0.0265], ["B", "4c", 0.1729, 0.25, 0.4985], ["B", "4c", 0.2934, 0.25, 0.7602], ["B", "4c", 0.4181, 0.25, 0.502], ["O", "4c", 0.0432, 0.25, 0.0752], ["O", "4c", 0.0535, 0.25, 0.4083], ["O", "4c", 0.1715, 0.25, 0.6718], ["O", "4c", 0.2964, 0.25, 0.4108], ["O", "4c", 0.2973, 0.25, 0.9323], ["O", "4c", 0.4159, 0.25, 0.6751]], "relaxed_in": "r²SCAN+rVV10", "starting_structure": "a measured one from the Crystallography Open Database"}, "ground_state": {"method": "r²SCAN+rVV10", "program": "dft", "energy_above_hull_meV_per_atom": 18, "magnetic_order": "none"}, "notes_on_the_results": {"notes": ["The conductivity isn't settled, since the fitted force constants give imaginary phonons, among them one of 17i cm⁻¹ at Γ, moving the atoms mostly along b, with 84% of its kinetic energy on O (41% on O6 and 38% on O1) and 15% on B (10% on B3), so the crystal may be unstable at 0 K in this method, though the error from the fit or the k-points can be as large in a soft mode.", "With the imaginary modes simply left out, phono3py gives 1.5 W/(m K) at 300 K, as a mean over directions, with principal values from 0.95 to 2.0. That is by relaxation times and tunnelling, and without four-phonon scattering. It may be far off, and counts as no value. In our test in DFT, five real crystals with modes of up to 110i cm⁻¹ came out at 0.3 to 1.9 times their measured conductivities.", "Its harmonic spectrum, by frozen waves, leaves it unsettled whether any mode is imaginary. The lowest came out at 14i cm⁻¹ at q = (1/3, 0, 0).", "The remaining notes are on the crystal's structure and ground state.", "Its volume ends 8% smaller and its cell's b ends 7% shorter than in the measured structure from which it began. The calculation leaves out thermal and zero-point expansion.", "The crystal lies 18 meV per atom above another structure of this formula, a measured one (COD 9016135) in space group P2_1/c, whose strongest bonds, judged by their lengths, form chains."]}, "run_times": {"this_property": ["Drawing of randomly displaced supercells: 4 s on 4 vCPUs (Intel Xeon).", "r²SCAN+rVV10 single point, 40 runs: from 7 s (144 atoms, 3 k-points) to 58 s (240 atoms, 6 k-points) on 16 vCPUs, summing to 14 min.", "r²SCAN DFPT permittivity and Born charges with their ground state (48 atoms, 24 k-points, further k-points of its own for the field's response): 30 s on 16 vCPUs (Intel Xeon).", "phono3py, harmonic phonons, after a fit of force constants to given forces (48 atoms, 105 q-points): 3.7 min on 16 vCPUs (AMD EPYC).", "phono3py, phonon Boltzmann transport by relaxation times with three-phonon scattering, after a fit of force constants to given forces (48 atoms, 105 q-points): 12 min on 16 vCPUs (AMD EPYC).", "Together these used 8.3 vCPU-hours."]}}